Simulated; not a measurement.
{"formula": "C11H12O5", "space_group": "P1", "property": "orbital make-up of the electronic states", "method": {"name": "r²SCAN+rVV10, with Löwdin's projections of the states", "program": "our DFT code", "known_error": "In our tests on 61 crystals, our DFT code and VASP agreed within 0.05 eV on a centre and 1 point on a share nine times in ten, but another choice of orbitals often changes a share by 10 to 60% of itself, and typically moves a centre by 0.1 eV, or by 0.3 for an early metal's d and 0.7 for a metal's p."}, "notes": ["Our DFT code projects the states on free atoms' orbitals, made orthogonal by Löwdin's method, and our own script averages over energy, so counts and shares are approximate.", "A shell's centre is the mean energy of the middle 80% of its filled states, over all its element's atoms, and its marks are the means around their 10% and 90% points. Its count includes its share of the bonds, so a formally empty shell has one too.", "Energies are from the valence-band top, and states are counted down to −12 eV. A shell may have gaps between its marks, so its centre is a mean and needn't be a level. Weight in a distant band can pull a mark far out, and the centre too.", "The shares of the highest filled and the lowest empty state are means over any states that are degenerate with them. Those within 0.3 eV can differ, since a flatter band nearby can outweigh that state.", "The rest of the states lies in shells that aren't named, such as most elements' outer s, or in no orbital, as between the atoms.", "The remaining notes are on the crystal's structure and ground state.", "In a crystal of molecules, the gap in r²SCAN+rVV10 was typically 35 to 45% narrower than by G₀W₀ in our tests."], "caution": "Some of these results are doubtful; see the notes after them.", "structure": {"cell": {"a": 5.085, "b": 7.255, "c": 7.342, "alpha": 78.28, "beta": 70.9, "gamma": 68.31}, "sites": [["C", "1a", 0, 0, 0], ["C", "1a", 0.0664, 0.3402, 0.3728], ["C", "1a", 0.1317, 0.491, 0.4515], ["C", "1a", 0.2379, 0.067, 0.8514], ["C", "1a", 0.3446, 0.5865, 0.3088], ["C", "1a", 0.4171, 0.725, 0.3728], ["C", "1a", 0.4727, 0.5466, 0.115], ["C", "1a", 0.6096, 0.8208, 0.2495], ["C", "1a", 0.6675, 0.6401, 0.9897], ["C", "1a", 0.737, 0.778, 0.0568], ["C", "1a", 0.8421, 0.2589, 0.5173], ["H", "1a", 0.0824, 0.9307, 0.1267], ["H", "1a", 0.2145, 0.4214, 0.5778], ["H", "1a", 0.263, 0.2133, 0.3228], ["H", "1a", 0.3213, 0.7604, 0.5223], ["H", "1a", 0.4677, 0.2374, 0.8182], ["H", "1a", 0.418, 0.4433, 0.0578], ["H", "1a", 0.627, 0.0792, 0.5537], ["H", "1a", 0.6613, 0.9259, 0.3053], ["H", "1a", 0.7639, 0.6073, 0.84], ["H", "1a", 0.8097, 0.1327, 0.0448], ["H", "1a", 0.9243, 0.6081, 0.5072], ["H", "1a", 0.9824, 0.4048, 0.2463], ["O", "1a", 0.2995, 0.1965, 0.9175], ["O", "1a", 0.3603, 0.0077, 0.69], ["O", "1a", 0.7176, 0.3131, 0.6817], ["O", "1a", 0.7861, 0.1252, 0.4526], ["O", "1a", 0.927, 0.8666, 0.9255]], "relaxed_in": "r²SCAN+rVV10", "starting_structure": "a measured one from the Crystallography Open Database"}, "values": {"filled_shells": {"C 2p": {"electrons_per_atom": 2.6, "centre_eV": -5.2, "lower_mark_eV": -9.2, "upper_mark_eV": -1.4}, "H 1s": {"electrons_per_atom": 0.6, "centre_eV": -5.85, "lower_mark_eV": -10.0, "upper_mark_eV": -2.8}, "O 2p": {"electrons_per_atom": 4.5, "centre_eV": -4.8, "lower_mark_eV": -9.0, "upper_mark_eV": -2.0}}, "shares_within_0.3_eV_of_the_valence_band_top_percent": {"C 2p": 71, "O 2p": 22, "H 1s": 6, "the rest": 1}, "shares_within_0.3_eV_of_the_conduction_band_bottom_percent": {"C 2p": 63, "O 2p": 21, "H 1s": 9, "the rest": 7}, "shares_of_the_highest_filled_state_percent": {"C 2p": 73, "O 2p": 21, "H 1s": 6, "the rest": 1}, "shares_of_the_lowest_empty_state_percent": {"C 2p": 66, "O 2p": 19, "H 1s": 8, "the rest": 6}}, "ground_state": {"method": "r²SCAN+rVV10", "program": "our DFT code", "energy_above_hull_meV_per_atom": 171, "magnetic_order": "none"}, "notes_on_the_results": {"notes": ["What a shell has below the lowest energy that is counted, as in the 2s bands of N, O and F, is left out, so its count can be short. That limit may run through a band here, so the marks and centres of H 1s may depend on it.", "The remaining notes are on the crystal's structure and ground state.", "Its volume ends 9% smaller than in the measured structure from which it began. The calculation leaves out thermal and zero-point expansion."]}, "run_times": {"this_property": ["Our DFT code, r²SCAN+rVV10 single point with density of states (28 atoms, 96 k-points, 864-point k-mesh for the density of states): 88 s on 16 vCPUs (AMD EPYC)."]}}